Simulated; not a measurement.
{"formula": "La2Rh4GaP3", "space_group": "P-4m2", "property": "electric field gradients and quadrupole couplings", "method": {"name": "r²SCAN", "program": "dft", "known_error": "In our tests on 74 crystals, 83 quadrupole couplings of various elements lay typically 10% from the measured ones, and within 25% four times in five, though small ones can be far off."}, "notes": ["The gradients are for atoms at rest. Vzz is the tensor's principal value of largest size. A coupling is the size of eQVzz/h, for the isotope's tabulated quadrupole moment Q (Stone, IAEA, INDC(NDS)-0833, 2021). A site's number counts its element's sites in the structure's order."], "values": {"sites": {"La": {"Vzz_1e21_V_per_m2": -3.89, "asymmetry": 0.74, "isotope": "139La", "quadrupole_coupling_size_MHz": 19.4, "highest_NQR_line_MHz": 3.91}, "Rh1": {"Vzz_1e21_V_per_m2": -3.98, "asymmetry": 0.0}, "Rh2": {"Vzz_1e21_V_per_m2": -2.96, "asymmetry": 0.0}, "Rh3": {"Vzz_1e21_V_per_m2": 6.21, "asymmetry": 0.23}, "Ga": {"Vzz_1e21_V_per_m2": -6.51, "asymmetry": 0.0, "Vzz_axis": "along c", "isotope": "69Ga", "quadrupole_coupling_size_MHz": 26.9, "highest_NQR_line_MHz": 13.5}, "P1": {"Vzz_1e21_V_per_m2": -2.56, "asymmetry": 0.0}, "P2": {"Vzz_1e21_V_per_m2": -1.32, "asymmetry": 0.05}}}, "structure": {"cell": {"a": 4.158, "c": 9.957}, "sites": [["La", "2g", 0, 0.5, 0.253], ["Rh", "1a", 0, 0, 0], ["Rh", "1b", 0.5, 0.5, 0], ["Rh", "2g", 0, 0.5, 0.6296], ["Ga", "1c", 0.5, 0.5, 0.5], ["P", "1d", 0, 0, 0.5], ["P", "2g", 0, 0.5, 0.8673]], "relaxed_in": "r²SCAN", "starting_structure": "a calculated one from the Alexandria database"}, "ground_state": {"method": "r²SCAN", "program": "dft", "energy_above_hull_meV_per_atom": 64, "magnetic_order": "none"}, "notes_on_the_results": {"notes": ["By Löwdin's projections, Ga's p orbital along the axis of Vzz holds 0.82 electrons, and the two across it 0.67 each on average. These counts move charge from anions to cations, so they compare only between sites with like neighbours, and to about 0.03 electron. In our tests an imbalance of under 0.2 electron followed the gradient poorly.", "At La, Rh1, Rh2, Rh3, P1 and P2, a coarser mesh of k-points may change the gradient by up to a quarter, or by 0.04 × 10²¹ V/m² where it is small."]}, "run_times": {"this_property": ["r²SCAN single point with electric field gradients, 2 runs (10 atoms): 19 s (1,152 k-points) and 29 s (2,352 k-points) on 16 vCPUs (AMD EPYC).", "r²SCAN single point (10 atoms, 576 k-points): 45 s on 4 vCPUs (AMD EPYC).", "Together these used 16 vCPU-minutes."]}}